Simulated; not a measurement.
{"formula": "BeCdGe2P4", "space_group": "I-4", "property": "point defect", "of": {"defect": "Be vacancy"}, "method": {"name": "HSE06 supercell at one k-point, with the atoms held where r²SCAN left them after a search in PBEsol, and corrected for its size", "program": "VASP 6.6.1, with our DFT code for the band gap and the permittivities, and pydefect 0.10.1 for the correction"}, "notes": ["Charges from +2 to −2 were calculated, in a supercell of 48 atoms whose images lie 10.1 Å apart. There, at one mean-value k-point, away from Γ, VASP relaxed 17 defect structures with PBEsol, and then, with r²SCAN, the best at each charge that the defect held. A relaxation stops, often at its first step in the second functional, once it is predicted to gain under 4 meV more in the first or 8 meV in the second, and that gain is counted. One that runs out of steps may have up to 50 meV left. The size correction (after Kumagai and Oba) uses a static permittivity of 12.0 to 12.4 by axis.", "At a charge of 0 or above, the vacancy's holes can bond the anions around it in many ways. So further starting structures brought those anions together, or moved one towards the empty site. The most promising new structures, if any, were also relaxed in r²SCAN, and count where it finds them clearly lower. A still lower one isn't ruled out.", "The remaining notes are on the crystal's structure and ground state.", "The gap in r²SCAN is typically 20 to 30% too narrow, by our tests."], "caution": "Some of these results are doubtful; see the notes after them.", "values": {"host_band_gap_eV": 1.72, "stable_charges": null, "transition_levels": [{"charges": "+1/0", "above_valence_band_eV": null, "below_conduction_band_eV": null}, {"charges": "0/-2", "above_valence_band_eV": 0.74, "below_conduction_band_eV": 0.98}]}, "structure": {"cell": {"a": 5.444, "c": 10.735}, "sites": [["Be", "2a", 0, 0, 0], ["Cd", "2c", 0, 0.5, 0.25], ["Ge", "2b", 0, 0, 0.5], ["Ge", "2d", 0, 0.5, 0.75], ["P", "8g", 0.2247, 0.2538, 0.8854]], "relaxed_in": "r²SCAN", "starting_structure": "a calculated one from the Open Quantum Materials Database"}, "ground_state": {"method": "r²SCAN", "program": "our DFT code", "energy_above_hull_meV_per_atom": 44, "magnetic_order": "none"}, "notes_on_the_results": {"notes": ["VASP then ran HSE06 on five of the defect's structures and on the perfect cell, with the atoms held. Those are the states that were stable in r²SCAN or might become so, and the hybrid hasn't tested any other charge. The valence-band top is the perfect cell's highest level, moved by r²SCAN's step from its k-point to the true top, and the gap of 1.7 eV is HSE06's by our DFT code.", "A carrier is widely spread in the hybrid. In so small a cell its exchange with itself and the size correction then make its level too deep, so that isn't settled.", "A charge of +2 isn't counted, since its last carriers are probably the band's own, which only so small a cell holds near the defect.", "The level (0/−2) lies 0.74 eV above the valence-band top and 0.98 eV below the conduction-band bottom. It takes more than one electron at once (negative U), and there the charge −1 lies 0.11 eV higher.", "At a charge of −2, its 4 nearest P (at first 2.22 Å away) move about 0.05 Å inwards. At a charge of 0, one P atom nearby moves 2.2 Å, into the empty site, and then has 3 P at 2.25 to 2.30 Å. At a charge of +1, with one unpaired electron and 53% of the atoms' spin on two Ge and one P, one P atom nearby moves 2.2 Å, into the empty site, and then has 3 P at 2.23 to 2.29 Å. At a charge of +2, one P atom nearby moves 2.2 Å, into the empty site, and then has 3 P at 2.21 to 2.29 Å.", "At a charge of +2 a carrier has a wide orbital, which in so small a cell gains up to 0.14 eV too much by exchange with itself, so it may be bound that much less.", "At a charge of 0, +1 and +2 it has in effect become P on Be's site beside a vacancy of P. No barrier to that change was calculated, so a plain vacancy may persist, with other levels. Only the nearest neighbours are listed, so longer bonds may be left out.", "The study in r²SCAN has these doubts, which the hybrid hasn't tested. With the Fermi level at the valence-band top, Ge on Be's site and a distant vacancy of Ge together cost 0.8 eV less, so there this vacancy may turn into such a pair.", "Separate calculations, on this crystal or similar ones, suggest that, at a charge of +2, the vacancy may have a lower structure than this search found. So the values that this is estimated to change most aren't given, and others may be off by some tenths of an eV. The other values and notes are for the structures that were found, which may persist behind a barrier that wasn't calculated."], "on_the_method": {"known_error": "This sort of defect wasn't checked systematically, but donors' levels deeper than 0.1 eV were 0.3 eV from measured ones on average, and anion vacancies' 0.5 eV."}}, "run_times": {"this_property": ["Our DFT code, r²SCAN single point (8 atoms, 75 k-points): 9 s on 4 vCPUs (Intel Xeon Platinum 8259CL).", "Our DFT code, HSE06 single point with band energies (8 atoms, 5×5×5 k-mesh, bands at 4 k-points): 77 s on 16 vCPUs (Intel Xeon).", "Our DFT code, r²SCAN single point with band energies (8 atoms, 128 k-points, bands at 4 k-points): 9 s on 4 vCPUs (Intel Xeon).", "Our DFT code, r²SCAN DFPT Γ-point phonons, permittivity and Born charges with their ground state (8 atoms, 5×5×5 k-mesh, further k-points of its own for the field's response): 23 s on 16 vCPUs (AMD EPYC).", "pydefect, finite-size charge corrections, 18 runs: 1 to 3 s each on 4 vCPUs (AMD EPYC), summing to 38 s.", "Its runs, timed or not, include those on the perfect crystal, and the semilocal search for the defect's structures."]}}